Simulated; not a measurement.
{"material": "amorphous SiO₂/largely crystalline HfO₂ with an oxide layer of 75% La and 25% Tl", "family": "dipole layers between amorphous silica and largely crystalline hafnia", "design": {"dopant": "Tl", "codopant": "La", "share": 75}, "added_cations_1e14_per_cm2": {"La": 5.44, "Tl": 1.81}, "method": "Learned potentials made this structure. NEP89 quenched the two films, and PET-MAD relaxed them, and then, with every mass set to 25 u, melted the middle of the stack at 5000 K, held it at 3200 K for 4.5 ps, cooled it to 1400 K in 9 ps and then to 100 K, and relaxed it. r²SCAN at 500 eV (PAW, Γ point, dipole correction) then relaxed it for up to 12 steps, towards 0.12 eV/Å. Atoms tagged 0 stayed where the potentials put them, and those tagged 2 moved as one body. The undoped stacks' and crystalline oxides' values were calculated beforehand in the DFT code, with the same PAW files. A threshold shift is the vacuum step of a blank, which is the same stack with a layer of HfO₂, less this stack's.", "check_against_measurements": "This method missed its check: for six elements, differences between mean shifts were 0.32 V off, where 0.25 was allowed and predicting no change gives 0.44. That supports a large change's direction, and not its size. The other quantities are unchecked. No measured shift was compared for Tl.", "limits": "There is no silicon channel, gate metal or fixed charge, and the layer was put at the interface by hand. The potentials have no explicit long-range electrostatics. PET-MAD's energies favour large dipoles more than r²SCAN's do, so it probably exaggerates differences between layers. The slab's free faces can set its gap. The melt's height is fixed by an assumed volume for each oxide, which the added thickness mostly repeats.", "note": "This is one small glass. Its step scatters from glass to glass by 0.6 to 1.2 V, depending on the layer, so only the mean of many is a prediction. A state's shares are as the DFT code divides it among the atoms, and another division would give other shares.", "zero_of_the_shifts": "The blank only adds HfO₂ to HfO₂, which should shift nothing, yet its vacuum step lies 0.26 ± 0.05 V from that of the stack with no layer, for an unknown cause. So the zero of these shifts is unsure by about that much, and those from the blank were mostly more negative than the measured ones.", "threshold_shift_of_all_cells_V": {"mean": -0.825, "standard_error": 0.069, "cells": 127, "mean_from_the_stack_with_no_layer": -0.556}, "r2SCAN": {"vacuum_step_hafnia_less_silica_eV": 0.44, "slab_gap_eV": 3.658, "highest_filled_state_shares": {"O": 0.95, "Si": 0.0, "Hf": 0.04, "La": 0.01, "Tl": 0.0}, "lowest_empty_state_shares": {"O": 0.6, "Si": 0.29, "Hf": 0.0, "La": 0.01, "Tl": 0.09}, "threshold_shift_V": -2.262, "largest_force_left_eV_per_angstrom": 0.101, "dopants": {"La": {"effective_coordination_number": 5.43, "oxygen_bond_angstrom": 2.441, "share_of_its_oxygens_on_Si": 0.37, "share_of_its_oxygens_on_Hf": 0.67}, "Tl": {"effective_coordination_number": 5.59, "oxygen_bond_angstrom": 2.866, "share_of_its_oxygens_on_Si": 0.71, "share_of_its_oxygens_on_Hf": 0.29}}, "Si_O_Si_bridges": 44, "oxygens_on_one_Si": 8, "O_O_bonds": 0}, "structure_from_the_learned_potentials": {"cell_angstrom": [10.5, 10.5, 29.0], "elements": "O O Si O O O O O O Si Si Si Si O O Si O Si O O O Si Si O O Si O O Si O O O O Si O Si Si O O Si O O O O O O O O Si O O O Si O O O O Si Si Si Si O Si Si O O O O O Si O O Hf O O Hf O Hf Hf O O O Hf Hf O O Hf O Hf O Hf O O O Hf O Hf O O O O O Hf O O O O O O O O O O O O O O O O Hf O O Hf Hf O O O Hf O O Hf Hf O O O Hf O O Hf Hf O Hf Hf Hf La O O O La O La La O Tl La La O O O O Tl O", "tags": "110010010100100011101110111010101001111001101001011001010110000100111010212121212121211122222212111112212222111211112111111211222211222212212122111111111111111111", "positions_angstrom": [[9.498, 2.289, 9.854], [4.468, 8.633, 9.808], [0.344, 5.976, 6.122], [9.718, 9.804, 5.31], [10.348, 4.759, 10.724], [4.152, 6.838, 7.808], [7.251, 0.693, 5.194], [8.298, 6.124, 11.669], [0.529, 8.757, 7.429], [8.293, 2.316, 10.96], [0.458, 9.596, 8.801], [3.5, 6.407, 6.381], [5.735, 9.13, 10.709], [6.832, 5.11, 6.672], [0.654, 3.058, 7.853], [5.507, 4.121, 6.54], [6.772, 10.006, 9.731], [9.115, 9.848, 11.285], [7.195, 6.733, 13.852], [6.113, 8.684, 7.814], [1.577, 2.358, 10.217], [5.481, 3.033, 9.562], [7.465, 7.343, 12.407], [4.323, 5.068, 5.924], [8.297, 8.749, 12.152], [1.57, 7.143, 13.974], [5.004, 4.933, 13.144], [5.189, 3.599, 8.048], [0.406, 2.091, 9.143], [5.562, 2.706, 5.668], [6.175, 7.777, 11.464], [8.28, 10.356, 7.398], [4.59, 1.699, 9.978], [6.818, 10.139, 8.081], [4.544, 0.043, 5.278], [1.976, 2.284, 11.787], [4.466, 3.909, 12.095], [1.785, 7.691, 12.375], [9.533, 9.594, 9.706], [5.759, 1.071, 5.831], [3.595, 9.379, 7.428], [5.248, 10.25, 11.781], [8.267, 5.67, 9.12], [9.48, 6.137, 7.051], [0.83, 2.226, 12.887], [8.721, 3.647, 7.402], [3.735, 7.748, 5.419], [1.543, 8.977, 9.879], [0.486, 8.895, 5.794], [0.122, 9.631, 11.988], [2.967, 0.995, 11.986], [1.92, 6.02, 6.599], [4.563, 8.34, 8.232], [8.293, 3.295, 12.233], [1.916, 9.595, 5.35], [4.917, 4.221, 10.542], [0.292, 7.362, 5.225], [0.845, 8.33, 11.228], [4.529, 1.159, 11.529], [8.717, 0.44, 5.926], [3.476, 9.358, 5.8], [0.119, 4.393, 5.643], [10.071, 3.192, 6.637], [9.299, 5.926, 10.405], [9.642, 1.796, 5.924], [0.574, 0.648, 8.425], [10.315, 7.247, 10.542], [2.065, 8.279, 15.058], [7.0, 2.63, 9.964], [8.234, 5.179, 7.539], [8.424, 0.776, 11.554], [5.866, 0.78, 7.428], [6.576, 5.998, 22.279], [8.916, 5.018, 17.547], [4.827, 7.112, 21.988], [4.7, 7.004, 19.056], [6.574, 4.625, 23.751], [4.998, 3.899, 19.716], [1.328, 3.334, 23.379], [0.592, 3.228, 18.597], [3.078, 4.625, 23.75], [6.675, 0.47, 20.128], [8.327, 8.585, 23.375], [4.46, 1.555, 16.507], [1.33, 9.84, 21.792], [2.925, 2.682, 17.17], [8.183, 5.349, 19.355], [10.063, 8.648, 19.956], [3.076, 5.998, 22.276], [3.076, 9.875, 23.751], [10.077, 0.752, 22.275], [10.077, 4.628, 23.752], [3.077, 2.184, 23.806], [6.577, 7.434, 23.804], [1.348, 9.398, 19.658], [1.328, 4.589, 21.795], [10.152, 3.635, 16.722], [8.322, 10.25, 18.259], [6.285, 5.846, 20.108], [8.18, 7.275, 18.598], [9.933, 5.758, 20.196], [8.325, 4.59, 21.796], [8.327, 3.334, 23.379], [3.341, 6.084, 20.198], [10.077, 2.186, 23.803], [3.076, 7.434, 23.802], [4.827, 1.863, 21.988], [10.077, 7.437, 23.803], [0.397, 1.774, 16.037], [7.043, 3.485, 19.297], [1.327, 7.952, 17.938], [8.325, 9.839, 21.791], [2.267, 5.702, 14.085], [1.75, 0.001, 17.836], [8.896, 2.187, 17.589], [2.985, 0.551, 20.184], [8.326, 7.114, 21.987], [0.277, 0.706, 19.588], [5.025, 3.245, 15.484], [7.154, 1.631, 18.428], [6.482, 1.19, 16.611], [3.044, 3.389, 19.913], [10.13, 0.543, 17.52], [6.576, 0.749, 22.278], [4.549, 10.092, 17.557], [1.062, 5.156, 16.727], [10.076, 9.878, 23.745], [1.328, 8.584, 23.375], [4.826, 9.836, 21.794], [1.328, 1.866, 21.988], [8.109, 8.941, 19.737], [2.099, 1.997, 18.902], [4.828, 4.587, 21.793], [6.578, 2.184, 23.804], [6.577, 9.875, 23.75], [4.827, 8.582, 23.377], [3.371, 8.642, 19.377], [8.326, 1.865, 21.987], [3.076, 0.749, 22.279], [2.922, 8.947, 16.908], [1.326, 7.114, 21.986], [4.781, 10.224, 19.573], [10.076, 6.0, 22.279], [4.828, 3.333, 23.377], [10.022, 7.244, 16.632], [6.008, 8.531, 19.508], [5.126, 2.396, 12.426], [4.102, 7.307, 17.093], [1.133, 0.242, 14.474], [10.481, 6.877, 14.21], [1.425, 5.288, 19.252], [3.47, 4.912, 16.022], [3.222, 0.23, 15.483], [2.18, 5.265, 9.674], [10.47, 4.555, 13.141], [6.946, 4.217, 14.135], [4.678, 5.038, 18.166], [5.008, 1.904, 18.709], [2.833, 3.672, 12.033], [9.225, 4.057, 14.934], [6.798, 9.236, 16.132], [10.11, 9.636, 16.093]]}, "structure_after_r2SCAN": {"cell_angstrom": [10.5, 10.5, 29.0], "elements": "O O Si O O O O O O Si Si Si Si O O Si O Si O O O Si Si O O Si O O Si O O O O Si O Si Si O O Si O O O O O O O O Si O O O Si O O O O Si Si Si Si O Si Si O O O O O Si O O Hf O O Hf O Hf Hf O O O Hf Hf O O Hf O Hf O Hf O O O Hf O Hf O O O O O Hf O O O O O O O O O O O O O O O O Hf O O Hf Hf O O O Hf O O Hf Hf O O O Hf O O Hf Hf O Hf Hf Hf La O O O La O La La O Tl La La O O O O Tl O", "tags": "110010010100100011101110111010101001111001101001011001010110000100111010212121212121211122222212111112212222111211112111111211222211222212212122111111111111111111", "positions_angstrom": [[9.553, 2.261, 9.858], [4.484, 8.627, 9.806], [0.344, 5.976, 6.122], [9.718, 9.804, 5.31], [10.34, 4.782, 10.492], [4.152, 6.838, 7.808], [7.251, 0.693, 5.194], [8.355, 6.154, 11.601], [0.529, 8.757, 7.429], [8.3, 2.296, 10.895], [0.458, 9.596, 8.801], [3.5, 6.407, 6.381], [5.756, 9.118, 10.707], [6.832, 5.11, 6.672], [0.654, 3.058, 7.853], [5.507, 4.121, 6.54], [6.786, 10.0, 9.722], [9.122, 9.848, 11.254], [7.282, 6.741, 13.829], [6.113, 8.684, 7.814], [1.677, 2.385, 10.112], [5.522, 2.999, 9.529], [7.52, 7.336, 12.384], [4.323, 5.068, 5.924], [8.329, 8.76, 12.134], [1.571, 7.141, 13.695], [5.036, 5.014, 13.036], [5.189, 3.599, 8.048], [0.445, 2.091, 9.13], [5.562, 2.706, 5.668], [6.222, 7.771, 11.445], [8.28, 10.356, 7.398], [4.632, 1.672, 9.943], [6.818, 10.139, 8.081], [4.544, 0.043, 5.278], [2.038, 2.302, 11.686], [4.531, 3.932, 12.034], [1.893, 7.703, 12.143], [9.528, 9.588, 9.672], [5.759, 1.071, 5.831], [3.595, 9.379, 7.428], [5.278, 10.247, 11.774], [8.197, 5.729, 9.077], [9.48, 6.137, 7.051], [0.826, 2.253, 12.698], [8.721, 3.647, 7.402], [3.735, 7.748, 5.419], [1.589, 9.006, 9.805], [0.486, 8.895, 5.794], [0.154, 9.631, 11.903], [2.995, 0.999, 11.919], [1.92, 6.02, 6.599], [4.563, 8.34, 8.232], [8.257, 3.324, 12.107], [1.916, 9.595, 5.35], [5.017, 4.212, 10.493], [0.292, 7.362, 5.225], [0.864, 8.342, 11.111], [4.567, 1.157, 11.502], [8.717, 0.44, 5.926], [3.476, 9.358, 5.8], [0.119, 4.393, 5.643], [10.071, 3.192, 6.637], [9.296, 5.971, 10.3], [9.642, 1.796, 5.924], [0.574, 0.648, 8.425], [10.327, 7.278, 10.414], [2.078, 8.258, 14.764], [7.049, 2.561, 9.838], [8.234, 5.179, 7.539], [8.424, 0.771, 11.524], [5.866, 0.78, 7.428], [6.56, 6.12, 21.799], [8.86, 5.064, 17.134], [4.811, 7.233, 21.508], [4.735, 7.089, 18.615], [6.559, 4.747, 23.271], [4.967, 3.981, 19.285], [1.313, 3.456, 22.899], [0.547, 3.343, 18.281], [3.062, 4.747, 23.27], [6.652, 0.587, 19.677], [8.311, 8.706, 22.895], [4.415, 1.609, 16.122], [1.314, 9.961, 21.313], [2.842, 2.715, 16.743], [8.154, 5.427, 18.937], [10.022, 8.787, 19.368], [3.06, 6.12, 21.797], [3.06, 9.997, 23.271], [10.061, 0.873, 21.795], [10.061, 4.749, 23.272], [3.061, 2.306, 23.326], [6.561, 7.556, 23.324], [1.355, 9.457, 19.218], [1.312, 4.711, 21.316], [10.158, 3.669, 16.427], [8.198, 10.323, 17.787], [6.264, 5.944, 19.654], [8.108, 7.343, 18.158], [9.916, 5.908, 19.718], [8.309, 4.711, 21.316], [8.311, 3.456, 22.899], [3.36, 6.182, 19.734], [10.061, 2.308, 23.323], [3.06, 7.556, 23.322], [4.811, 1.984, 21.509], [10.061, 7.559, 23.323], [0.339, 1.796, 15.734], [6.996, 3.573, 18.853], [1.368, 7.934, 17.566], [8.309, 9.961, 21.311], [2.204, 5.67, 13.722], [1.704, 0.017, 17.41], [8.888, 2.253, 17.269], [2.964, 0.636, 19.716], [8.31, 7.235, 21.508], [0.257, 0.799, 19.178], [4.925, 3.31, 15.137], [7.108, 1.731, 17.968], [6.483, 1.404, 16.105], [3.026, 3.466, 19.458], [10.051, 0.554, 17.167], [6.561, 0.87, 21.799], [4.617, 10.161, 17.113], [1.033, 5.202, 16.322], [10.06, 9.999, 23.265], [1.312, 8.706, 22.895], [4.811, 9.958, 21.314], [1.312, 1.988, 21.508], [8.048, 9.032, 19.287], [2.033, 2.079, 18.487], [4.812, 4.709, 21.314], [6.562, 2.306, 23.325], [6.562, 9.997, 23.27], [4.812, 8.704, 22.898], [3.385, 8.739, 18.878], [8.311, 1.987, 21.508], [3.061, 0.87, 21.8], [2.966, 8.979, 16.547], [1.311, 7.236, 21.507], [4.772, 10.334, 19.128], [10.06, 6.121, 21.8], [4.812, 3.455, 22.897], [9.978, 7.289, 16.302], [5.992, 8.631, 19.105], [5.171, 2.408, 12.37], [4.176, 7.38, 16.655], [1.12, 0.244, 14.218], [10.472, 6.935, 13.855], [1.428, 5.411, 18.819], [3.458, 5.005, 15.642], [3.234, 0.247, 15.092], [2.238, 5.325, 9.699], [10.45, 4.583, 12.918], [6.944, 4.149, 14.111], [4.676, 5.108, 17.729], [4.966, 1.971, 18.255], [2.908, 3.668, 11.936], [9.219, 4.047, 14.651], [6.785, 9.408, 15.578], [10.055, 9.644, 15.737]]}, "run_times": ["melt and quench of 2 cells with the learned potential PET-MAD, 64 runs (162 atoms): 4,202 to 8,250 s each on 4 vCPUs (AMD EPYC).", "r²SCAN relaxation, 127 runs (162 atoms): 141 to 1,299 s each on 16 vCPUs (AMD EPYC, Intel Xeon).", "HSE06 single point, 4 runs (162 atoms): 503 to 770 s each on 16 vCPUs (AMD EPYC, Intel Xeon)."]}